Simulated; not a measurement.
{"formula": "Zr4RhGa", "space_group": "I422", "property": "orbital make-up of the electronic states", "method": {"name": "r²SCAN, with Löwdin's projections of the states", "program": "our DFT code", "known_error": "In our tests on 61 crystals, our DFT code and VASP agreed within 0.05 eV on a centre and 1 point on a share nine times in ten, but another choice of orbitals often changes a share by 10 to 60% of itself, and typically moves a centre by 0.1 eV, or by 0.3 for an early metal's d and 0.7 for a metal's p."}, "notes": ["Our DFT code projects the states on free atoms' orbitals, made orthogonal by Löwdin's method, and our own script averages over energy, so counts and shares are approximate.", "A shell's centre is the mean energy of the middle 80% of its filled states, over all its element's atoms, and its marks are the means around their 10% and 90% points. Its count includes its share of the bonds, so a formally empty shell has one too.", "Energies are from the Fermi level, and states are counted down to −12 eV, or −17 for Zr 4d, Ga 4s and Ga 4p. A shell may have gaps between its marks, so its centre is a mean and needn't be a level. Weight in a distant band can pull a mark far out, and the centre too.", "Densities of states are of both spins, and are converged to about 5%, except beside narrow peaks and in dips. Those at the Fermi level are averaged over about 0.1 eV, so beside a steep edge they take in its tail.", "The rest of the states lies in shells that aren't named, such as most elements' outer s, or in no orbital, as between the atoms. Most metals' empty p shells aren't projected on, so their neighbours' counts and shares take in part of that weight."], "structure": {"cell": {"a": 6.68, "c": 5.355}, "sites": [["Zr", "8j", 0.341, 0.841, 0.25], ["Rh", "2a", 0, 0, 0], ["Ga", "2b", 0, 0, 0.5]], "relaxed_in": "r²SCAN", "starting_structure": "a calculated one from the Alexandria database"}, "values": {"filled_shells": {"Zr 4d": {"electrons_per_atom": 3.0, "centre_eV": -1.46, "lower_mark_eV": -3.8, "upper_mark_eV": -0.3}, "Rh 4d": {"electrons_per_atom": 8.3, "centre_eV": -3.07, "lower_mark_eV": -3.8, "upper_mark_eV": -1.4}, "Ga 4s": {"electrons_per_atom": 1.1, "centre_eV": -6.87, "lower_mark_eV": -7.7, "upper_mark_eV": -3.0}, "Ga 4p": {"electrons_per_atom": 2.5, "centre_eV": -2.34, "lower_mark_eV": -4.2, "upper_mark_eV": -0.5}}, "states_at_the_fermi_level_per_eV_per_atom": 0.69, "mean_states_per_eV_per_atom_in_ranges_from_the_fermi_level": {"−1.5 to 0 eV": 1.13, "−0.3 to 0 eV": 0.91, "0 to 0.3 eV": 0.77, "0 to 1.5 eV": 0.84}, "shares_at_the_fermi_level_percent": {"Zr 4d": 75, "Rh 4d": 8, "Ga 4p": 4, "Ga 4s": 1, "the rest": 13}, "states_at_the_fermi_level_per_eV_per_atom_of_its_element": {"Zr 4d": 0.78, "Rh 4d": 0.31, "Ga 4s": 0.032, "Ga 4p": 0.18}}, "ground_state": {"method": "r²SCAN", "program": "our DFT code", "energy_above_hull_meV_per_atom": 12, "magnetic_order": "none"}, "notes_on_the_results": {"notes": ["Within 1.5 eV of the Fermi level the density of states, per eV and atom and averaged over about 0.1 eV, is highest (1.69) at −0.75 eV. It stays above half of that from −1.18 to −0.12 eV. Within 1.5 eV of the Fermi level it is lowest (0.50) at the lower end of that range."]}, "run_times": {"this_property": ["Our DFT code, r²SCAN single point with density of states (6 atoms, 9×9×9 k-mesh, 16×16×16 k-mesh for the density of states): 22 s on 16 vCPUs (AMD EPYC)."]}}